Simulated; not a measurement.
{"formula": "ErSeI", "space_group": "Pmmn", "property": "phonon spectrum", "method": {"name": "harmonic phonons by finite displacements in r²SCAN+rVV10", "program": "Our DFT code for the forces and phonopy 4.13 for the interpolation, with our own scripts for the force constants and sums", "known_error": "In our tests of r²SCAN on insulators without moments, the highest optical frequency at Γ, without any longitudinal shift, was typically 1.3% from the measured one (91 crystals) and the entropy at 298 K 1.2% (62), with nine in ten within about 6 and 4%, but one soft polar mode was 30% too low."}, "notes": ["The force constants are from frozen waves at 9 distinct wavevectors, on a superlattice that is at least 13 Å across.", "The LO–TO splitting is from Born charges and ε∞ found by perturbation theory in our DFT code with r²SCAN.", "The optical frequencies at Γ are without the shift of the longitudinal modes.", "The sums over the modes are given whether or not the crystal survives to each temperature, and leave out anharmonicity and thermal expansion.", "The sums also lack the part of the 4f electrons that are held in the core.", "An instability between the calculated wavevectors could be missed, as could a weak one to a uniform strain.", "The Debye temperature is that of a Debye spectrum with the same mean frequency, and can lie far from the usual one, which rests on the sound waves.", "The dispersion's lines are in the reciprocal axes of the conventional cell, and run from Γ up to the wave that doubles the primitive cell. A point with * is interpolated, which is least sure for the lowest branches, and can make a real mode imaginary. At ζ = 0 the longitudinal modes have their shift for that direction.", "Wavevectors q are in the reciprocal axes of the conventional cell.", "Our tests of these vibrations against measurement had no crystal with a partly filled 4f shell in the core.", "The values leave out spin–orbit coupling.", "The remaining notes are on the crystal's structure and ground state.", "Er is calculated as trivalent, with its 4f electrons held in the core, so their moment and levels are left out. Its PAW file is pslibrary's, regenerated with an added f projector that was set by agreement with VASP.", "The gap in r²SCAN+rVV10 is usually too narrow, but the 4f levels that are left out, above all Pr's and Tb's, can really lie inside a wide gap, and make the real one narrower still.", "With spin–orbit coupling a gap in r²SCAN+rVV10 is usually too narrow, so it needn't be nearer the real one than the gap without.", "The ground state's values with spin–orbit coupling are our DFT code's without it, plus the changes that VASP finds in r²SCAN, since our DFT code can't add it with our PAW files that hold 4f electrons in the core."], "caution": "The crystal's structure or ground state is in some doubt; see the notes after the results.", "structure": {"origin_choice": 2, "cell": {"a": 4.162, "b": 5.569, "c": 8.831}, "sites": [["Er", "2a", 0.25, 0.25, 0.1246], ["Se", "2b", 0.25, 0.75, 0.0919], ["I", "2b", 0.25, 0.75, 0.6314]], "relaxed_in": "r²SCAN+rVV10", "starting_structure": "a calculated one from the Materials Project"}, "values": {"has_imaginary_modes": false, "highest_frequency_cm-1": 229, "optical_frequencies_at_gamma_cm-1": [41, 52, 54, 60, 75, 96, 103, 131, 131, 134, 141, 165, 166, 167, 198], "highest_longitudinal_frequency_at_gamma_cm-1": 229, "frequencies_at_zone_boundary_cm-1": {"q = (0, 0, 1/2)": [19, 19, 21, 34, 49, 53, 54, 75, 100, 100, 131, 133, 136, 141, 164, 166, 188, 198], "q = (0, 1/2, 1/2)": [25, 25, 43, 43, 54, 54, 99, 99, 116, 116, 131, 131, 137, 137, 169, 169, 205, 205], "q = (1/2, 1/2, 1/2)": [38, 38, 60, 60, 79, 79, 116, 116, 118, 118, 122, 122, 142, 142, 163, 163, 198, 198], "q = (0, 1/2, 0)": [40, 40, 43, 43, 44, 44, 99, 99, 116, 116, 131, 131, 137, 137, 169, 169, 206, 206], "q = (1/2, 1/2, 0)": [41, 41, 59, 59, 78, 78, 115, 115, 118, 118, 122, 122, 142, 142, 165, 165, 198, 198], "q = (1/2, 0, 0)": [43, 43, 51, 51, 61, 61, 85, 85, 118, 118, 119, 119, 152, 152, 161, 161, 182, 182], "q = (1/2, 0, 1/2)": [43, 43, 52, 52, 61, 61, 83, 83, 115, 115, 123, 123, 152, 152, 160, 160, 182, 182]}, "dispersion_cm-1": {"(ζ, 0, 0)": {"ζ = 0": [0, 0, 0, 41, 52, 54, 60, 75, 102, 103, 131, 134, 141, 165, 166, 167, 182, 198], "ζ = 1/8*": [16, 21, 32, 43, 51, 59, 62, 75, 105, 107, 129, 135, 146, 159, 162, 169, 182, 197], "ζ = 1/4*": [32, 34, 49, 49, 54, 62, 74, 75, 109, 114, 129, 133, 149, 150, 153, 176, 178, 192], "ζ = 3/8*": [40, 44, 46, 54, 55, 68, 79, 82, 113, 118, 124, 125, 148, 149, 156, 171, 180, 186], "ζ = 1/2": [43, 43, 51, 51, 61, 61, 85, 85, 118, 118, 119, 119, 152, 152, 161, 161, 182, 182]}, "(0, ζ, 0)": {"ζ = 0": [0, 0, 0, 46, 52, 54, 60, 75, 96, 103, 131, 131, 134, 141, 165, 167, 198, 229], "ζ = 1/8*": [11, 16, 26, 50, 51, 53, 61, 83, 96, 103, 131, 131, 134, 141, 164, 165, 200, 228], "ζ = 1/4*": [23, 29, 35, 48, 50, 54, 77, 98, 100, 101, 130, 131, 133, 141, 163, 164, 202, 225], "ζ = 3/8*": [34, 38, 38, 45, 47, 49, 99, 100, 101, 115, 130, 132, 134, 140, 166, 167, 202, 216], "ζ = 1/2": [40, 40, 43, 43, 44, 44, 99, 99, 116, 116, 131, 131, 137, 137, 169, 169, 206, 206]}, "(0, 0, ζ)": {"ζ = 0": [0, 0, 0, 41, 52, 54, 60, 75, 96, 103, 131, 133, 134, 141, 165, 166, 188, 198], "ζ = 1/8*": [6, 6, 8, 40, 52, 53, 60, 75, 96, 103, 131, 133, 135, 141, 164, 166, 188, 198], "ζ = 1/4*": [12, 12, 14, 38, 52, 53, 58, 75, 97, 102, 131, 133, 135, 141, 164, 166, 188, 198], "ζ = 3/8*": [17, 17, 20, 36, 50, 53, 55, 75, 98, 101, 131, 133, 136, 141, 164, 166, 188, 198], "ζ = 1/2": [19, 19, 21, 34, 49, 53, 54, 75, 100, 100, 131, 133, 136, 141, 164, 166, 188, 198]}}, "density_of_states": {"bin_width_cm-1": 20, "percent_of_modes": [1, 8, 18, 9, 5, 14, 13, 16, 5, 6, 5, 0]}, "mean_frequency_cm-1": 109, "mean_frequency_by_element_cm-1": {"Er": 102, "Se": 145, "I": 79}, "debye_temperature_of_the_mean_frequency_K": 209, "widest_gap_cm-1": 0, "zero_point_energy_meV_per_atom": 20.3, "vibrational_free_energy_meV_per_atom": {"50 K": 19, "100 K": 11, "200 K": -19, "298 K": -60, "600 K": -230, "1000 K": -517}, "vibrational_entropy_J_per_K_mol_atoms": {"50 K": 8.8, "100 K": 20.2, "200 K": 35.4, "298 K": 45.0, "600 K": 62.2, "1000 K": 74.9}, "isochoric_heat_capacity_J_per_K_mol_atoms": {"50 K": 12.6, "100 K": 19.9, "200 K": 23.5, "298 K": 24.3, "600 K": 24.8, "1000 K": 24.9}, "isochoric_specific_heat_at_298_K_J_per_g_K": 0.195, "mean_on_site_force_constant_N_per_m": {"Er": 125, "Se": 108, "I": 59}, "rms_displacement_along_one_axis_at_298_K_Å": {"Er": 0.108, "Se": 0.108, "I": 0.148}, "rms_displacement_along_one_axis_at_0_K_Å": {"Er": 0.036, "Se": 0.043, "I": 0.047}, "rms_displacement_by_axis_at_298_K_Å": {"Er": {"a": 0.096, "b": 0.089, "c": 0.133}, "Se": {"a": 0.105, "b": 0.079, "c": 0.133}, "I": {"a": 0.115, "b": 0.192, "c": 0.125}}}, "ground_state": {"method": "r²SCAN+rVV10", "program": "our DFT code", "energy_above_hull_meV_per_atom": 0, "magnetic_order_without_4f_moments": "none"}, "notes_on_the_results": {"notes": ["The zone's boundary is listed only where a wave doubles the cell. The softest mode there has 56% of its kinetic energy on Er, 25% on Se and 18% on I.", "The spectrum has no gap wider than 6 cm⁻¹.", "The remaining notes are on the crystal's structure and ground state.", "The ground state's band edges weren't searched for again with spin–orbit coupling, so its gap with that may be too wide."]}, "run_times": {"this_property": ["Our DFT code, r²SCAN+rVV10 single point, 7 runs (6 atoms, 128 k-points): 22 to 50 s each on 4 vCPUs (AMD EPYC), summing to 4.2 min.", "Our DFT code, r²SCAN+rVV10 single point, 30 runs: from 16 s (12 atoms, 64 k-points) to 51 s (24 atoms, 32 k-points) on 16 vCPUs (AMD EPYC), summing to 13 min.", "Our DFT code, r²SCAN DFPT permittivity and Born charges with their ground state (6 atoms, 105 k-points, 192-point k-mesh for the field's response in a reduced basis, 720-point k-mesh for the sum of the electric susceptibility): 85 s on 16 vCPUs (AMD EPYC).", "phonopy, phonon spectrum and thermal properties from given force constants (6 atoms): 2 s on 4 vCPUs (AMD EPYC).", "phonopy, phonon density of states from given force constants (6 atoms): 2 s on 4 vCPUs (AMD EPYC).", "phonopy, phonon dispersion from given force constants (6 atoms): 2 s on 4 vCPUs (AMD EPYC).", "Together these used 4.2 vCPU-hours."]}}